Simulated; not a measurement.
{"formula": "CsRbInBr3", "space_group": "Cmmm", "property": "effective masses", "method": {"name": "r²SCAN+rVV10 without spin–orbit coupling or phonons, as the bare bands' conductivity masses, averaged over each edge's carriers at 300 K", "program": "The DFT code and BoltzTraP2 26.3.1", "known_error": "In our tests against HSE06 with spin–orbit coupling, r²SCAN's mean masses were 8% off for the electrons of 12 semiconductors and 13% off for the holes of nine, which were mostly too light."}, "notes": ["A carrier's mass is the harmonic mean over directions.", "The distance to the next band is the least at one k-point, among the states within 0.1 eV of the edge.", "Values are capped at 50 mₑ. A heavier mass is only rough, and the interpolation's noise can make it far too light.", "Coordinates of k are in the reciprocal axes of the conventional cell."], "caution": "The crystal's structure or ground state is in some doubt; see the notes after the results.", "structure": {"cell": {"a": 5.967, "b": 17.653, "c": 8.615}, "sites": [["Cs", "4i", 0, 0.3393, 0], ["Rb", "4j", 0, 0.3361, 0.5], ["In", "4k", 0, 0, 0.3179], ["Br", "4l", 0, 0.5, 0.2562], ["Br", "8n", 0, 0.1725, 0.2588]], "relaxed_in": "r²SCAN+rVV10", "starting_structure": "a calculated one from the Alexandria database"}, "values": {"electron_mass_mₑ": 0.79, "electron_masses_by_direction_mₑ": {"along c": 0.47, "along a": 0.6, "along b": "over 50"}, "electron_density_of_states_mass_mₑ": 2.7, "effective_density_of_conduction_states_at_300_K_per_cm3": 1.1e+20, "conduction_bottom_at": "near k = (0.23, 0, 0)", "distance_to_the_next_conduction_band_eV": 1.68, "hole_mass_mₑ": 0.53, "hole_masses_by_direction_mₑ": {"along a": 0.18, "along c": 4.8, "along b": "over 50"}, "hole_density_of_states_mass_mₑ": 2.3, "effective_density_of_valence_states_at_300_K_per_cm3": 8.6e+19, "valence_top_at": "zone-boundary point k = (0.5, 0.5, 0)", "distance_to_the_next_valence_band_eV": 1.75}, "ground_state": {"method": "r²SCAN+rVV10", "program": "dft", "energy_above_hull_meV_per_atom": 61, "magnetic_order": "none"}, "notes_on_the_results": {"notes": ["Electrons, whose edge lies at a point near k = (0.23, 0, 0): 0.47 mₑ along c, 0.60 along a and 100 along b, with a harmonic mean of 0.79. Their density-of-states mass, with all bands and valleys, is 2.71 mₑ. At the edge's own wavevector, the next band lies 2.03 eV higher. Among the states within 0.1 eV of the edge, that vertical distance falls to about 1.68 eV.", "Holes, whose edge lies at the zone-boundary point k = (0.5, 0.5, 0): 0.18 mₑ along a, 4.78 along c and 140 along b, with a harmonic mean of 0.53. Their density-of-states mass, with all bands and valleys, is 2.27 mₑ. At the edge's own wavevector, the next band lies 1.94 eV lower. Among the states within 0.1 eV of the edge, that vertical distance falls to about 1.75 eV.", "The remaining notes are on the crystal's structure and ground state.", "The crystal's relaxation moved far from the starting structure.", "The crystal's relaxation began in space group C2/m with 12 atoms in the primitive cell, and ended within 0.03 Å of the higher symmetry of space group Cmmm.", "At its size, the gap in r²SCAN+rVV10 is typically 20 to 40% too narrow, by our tests, and can be under half the real one."]}, "run_times": {"this_property": ["r²SCAN+rVV10 single point with band energies, 6 runs (12 atoms, 48 k-points): from 10 s (bands at 283 k-points) to 66 s (bands at 320 k-points) on 16 vCPUs, summing to 2.6 min.", "r²SCAN+rVV10 single point with band energies (12 atoms, 48 k-points, bands at 1 k-point): 19 s on 4 vCPUs (Intel Xeon).", "BoltzTraP2, band interpolation and Boltzmann transport (12 atoms, 2 bands, 815 irreducible k-points): 18 s on 4 vCPUs (AMD EPYC).", "Together these used 44 vCPU-minutes."]}}